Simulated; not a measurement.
{"formula": "CsNaPtBi2", "space_group": "Cmcm", "property": "relaxed structure and formation energy", "method": {"name": "r²SCAN+rVV10", "program": "dft"}, "notes": ["A learned potential took the relaxation's first steps, and DFT finished it. No distortion of lower symmetry was looked for, except any that an order of spins or orbitals brings, so the crystal may be unstable against one.", "The values with spin–orbit coupling rest on a further run, with no atom moved. All the others leave it out. In our tests on four compounds of Pb, formation energies lay 0.12 eV per atom below measured enthalpies on average without the coupling, and 0.03 below with it.", "The hull is built from a list of measured and predicted phases of these elements, in the same method. Most of those were relaxed by a learned potential and then loosely by DFT, which in a few left the potential's cell as it was.", "In our tests the cohesive energies of 22 transition metals missed by 0.4 eV per atom on average, and a compound carries its elements' errors in proportion.", "Without spin–orbit coupling, which lowers free atoms of Tl, Pb, Bi and Po, the cohesive energy is too high.", "The formation energy is relative to bcc Cs, bcc Na, fcc Pt and rhombohedral Bi.", "Our list of phases has no other structure of this formula, so none was compared.", "Without spin–orbit coupling, the gap in r²SCAN+rVV10 of a compound of Pb, Bi or Po can be far wider than the real one, as it is in PbTe and Bi₂Te₃."], "caution": "Some of these results are doubtful; see the notes after them.", "structure": {"cell": {"a": 7.333, "b": 13.747, "c": 6.517}, "sites": [["Cs", "4c", 0, 0.3914, 0.25], ["Na", "4c", 0, 0.8225, 0.25], ["Pt", "4a", 0, 0, 0], ["Bi", "8g", 0.2029, 0.1197, 0.25]], "relaxed_in": "r²SCAN+rVV10", "before_relaxation": {"source": "a calculated one, made by putting other elements into a structure from the Materials Project or the Crystallography Open Database and relaxing it with the learned potential PET-OMat", "space_group": "Cmcm", "cell": {"a": 7.723, "b": 13.818, "c": 6.733}, "sites": [["Cs", "4c", 0, 0.3907, 0.25], ["Na", "4c", 0, 0.8258, 0.25], ["Pt", "4a", 0, 0, 0], ["Bi", "8g", 0.196, 0.1159, 0.25]]}}, "values": {"formation_energy_eV_per_atom": -0.413, "energy_above_hull_meV_per_atom": 30, "cohesive_energy_eV_per_atom": 3.04, "band_gap_eV": 0.31, "gap_is_direct": false, "least_direct_gap_eV": 0.41, "density_g_per_cm3": 7.77, "volume_Å3_per_atom": 32.85, "magnetic_order": "none", "formation_energy_with_spin_orbit_eV_per_atom": -0.379, "band_gap_with_spin_orbit_eV": 0.38, "least_direct_gap_with_spin_orbit_eV": 0.5, "dimensions_of_bonding": 3, "is_polar": false, "nearest_neighbours_Å": {"Pt–Bi": 2.75, "Na–Pt": 2.93, "Cs–Na": 3.79}, "neighbours": {"Cs": "4 Na (2 at 3.79 and 2 at 4.39 Å), 8 Bi (2 at 3.82, 4 at 3.92 and 2 at 4.02 Å), 4 Pt at 4.28 Å and 2 Cs at 4.42 Å", "Na": "2 Pt at 2.93 Å (67° apart), 6 Bi (2 at 3.54 and 4 at 3.67 Å) and 4 Cs (2 at 3.79 and 2 at 4.39 Å) [2 more Bi at 4.35 Å]", "Pt": "4 Bi at 2.75 Å, 2 Na at 2.93 Å and 2 Pt at 3.26 Å", "Bi": "2 Pt at 2.75 Å, 1 Bi at 2.98 Å, 3 Na (1 at 3.54 and 2 at 3.67 Å) and 4 Cs (1 at 3.82, 2 at 3.92 and 1 at 4.02 Å) [1 more Na at 4.35 Å]"}, "lowest_mixture_of_other_formulas": [{"formula": "Na3Pt2Bi2", "space_group": "Pbcm", "share_of_atoms": 0.42, "formation_energy_eV_per_atom": -0.406, "structure_is_by_analogy": true}, {"formula": "CsBi", "space_group": "P2_1/c", "share_of_atoms": 0.4, "formation_energy_eV_per_atom": -0.541, "structure_is_from": "the Materials Project"}, {"formula": "PtBi2", "space_group": "Pbca", "share_of_atoms": 0.12, "formation_energy_eV_per_atom": -0.274, "structure_is_from": "the Materials Project"}, {"formula": "NaPt2", "space_group": "Fd-3m", "share_of_atoms": 0.06, "formation_energy_eV_per_atom": -0.378, "structure_is_from": "the Materials Project"}], "energy_above_that_mixture_meV_per_atom": 30}, "notes_on_the_results": {"notes": ["With a gap as narrow as this crystal's, r²SCAN+rVV10 can put the wrong valley lowest, as it does in Ge.", "No moments survive from a start with parallel spins.", "The band gap is indirect, from the zone-boundary point k = (0, 1, 0) to a point near k = (0.47, 0.01, 0). The least direct gap lies at a point near k = (0.47, 0.01, 0). Here k is in the reciprocal axes of the conventional cell.", "Spin–orbit coupling changes the gap by at most a third, and on average narrows the direct gaps by under a third of the least one, so the bands are taken not to be inverted by it."], "on_the_method": {"known_error": "On compounds with a large volume per atom in our tests, it missed measured formation enthalpies by 0.06 eV per atom and volumes by 1.7% on average. Its competing phases and elements may have used any of our builds. Put on one zero, their energies agreed within 0.13 meV per atom in nine of ten, but about one magnetic run in fifty ended in another state."}}, "run_times": {"relaxation_and_ground_state": ["The learned potential PET-MAD, first guess at the structure, which DFT may not use (10 atoms): 13 s on 4 vCPUs (AMD EPYC).", "r²SCAN+rVV10 single point, 4 runs (10 atoms): from 13 s (48 k-points) to 23 s (120 k-points) on 4 vCPUs (Intel Xeon), summing to 70 s.", "r²SCAN+rVV10 relaxation (10 atoms, 75 k-points, 6 steps): 8 s on 16 vCPUs (Intel Xeon).", "r²SCAN+rVV10 single point with band energies, 2 runs (10 atoms, 96 k-points): 11 s (bands at 41 k-points) and 17 s (bands at 93 k-points) on 16 vCPUs (Intel Xeon).", "r²SCAN+rVV10 single point with band energies, 2 runs (10 atoms, 96 k-points, bands at 10 k-points): 20 s each on 4 vCPUs (Intel Xeon).", "r²SCAN+rVV10+SOC single point with band energies, 2 runs (10 atoms, 48 k-points): 16 s (bands at 12 k-points) and 20 s (with a search for the band edges over many further k-points) on 16 vCPUs (Intel Xeon).", "Together these used 27 vCPU-minutes."]}}